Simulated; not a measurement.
{"subject": "Diffusion of W along the coincidence interface of Rh(111) with O-terminated α-quartz SiO2(0001)", "series": ["Solutes and the host's own atoms diffusing along the coincidence interface of Rh(111) with O-terminated α-quartz SiO2(0001), in which the moving element changes", "Diffusion of W along interfaces of Rh (fcc), in which the liner or cap changes"], "method": "Plane-wave PAW r²SCAN, at a cutoff of 540 eV, with no spin–orbit coupling, zero-point energy, tunnelling or entropy. The periodic cell has 160 sites and one defect, 9.7 Å from its images. Its size is fixed, as are the atoms at its second interface, 14.8 Å away through the Rh and 11.1 Å on the other side. The perfect crystal's cell has 108 sites, and meshes that are about as dense. A learned potential proposed the defect's forms and the hops between them, some of several atoms at once, from 4.5 Å into the Rh, where heights are negative, to 1.0 Å beyond the interface. The guest wasn't tried on the sites of the SiO2 or inside that, where it may lie lower. An optimiser of ours then relaxed on r²SCAN's forces the forms that might be lowest, and the forms and saddles of the lowest routes, aiming at 0.03 eV/Å, on 6 k-points and with a Gaussian smearing of 0.25 eV. Those runs had no spin. It passed by those of the host's hops that the potential, corrected by the case's DFT results, put about 0.3 eV or more under their route's top. Hops in which atoms pass from site to site in a ring round the cell were left out. Each relaxed hop was traced from end to end, in steps that move no atom by more than about 1 Å, so a short one may have no points but its ends and its top. No frequencies were calculated. Each energy is a single point on 28 k-points, with a search for lower electronic states, extrapolated from a smearing of 0.15 eV. There the program solves a few k-points and interpolates to the rest, and the search's trials take a coarser mesh. The other methods are such single points on r²SCAN's deciding structures, on 28 k-points, scaled to their own volume of Rh: PBEsol (510 eV, lengths × 0.9943) and RPBE (510 eV, lengths × 1.0142). Lengths, charges and moments are r²SCAN's. A route is a chain of hops that carries W on without end, at least partly along the named direction, and its migration barrier is its highest point over that defect's lowest form. A guest and its vacancy or extra atom travel together, within about half the cell's width, so routes on which they part are left out. Each activation energy counts from the lowest state in its own cell, so where the interface binds the mover it can have a higher one than the crystal and still carry more. An activation energy adds the cost of forming that defect from the lowest state of W in the same cell, with the host's atoms taken from or given to the perfect crystal.", "known_errors": "In random cases without a gap, a second search, twice as hard and on another potential, changed the easiest direction's value by 0.03 eV on average (2% of the mean value), and by over 0.1 eV in 4 of 32, and the other direction's by 0.02 eV on average (1% of the mean value), and by over 0.1 eV in 3 of 32. In tests, mostly of metals' grain boundaries, a new search in a cell of about twice the area changed the easiest direction's value by 0.15 eV on average (8% of the mean value), and by over 0.1 eV in 7 of 12, and the other direction's by 0.13 eV on average (6% of the mean value), and by over 0.1 eV in 3 of 11. One ordered boundary or interface at 0 K isn't a real one, which is more disordered and has many routes.", "lab_check": "This sort missed its lab check, of activation energies along wires' interfaces. Differences between liners or caps were off by 0.39 eV, or 128% of their measured size. Real liners and caps are often amorphous, and ours are crystals.", "clean_interface": {"method": "r²SCAN", "surface_cells_of_wire_and_partner": [13, 4], "angle_between_their_shortest_lattice_vectors_deg": 13.9, "wire_strain_percent": 0, "partner_principal_strains_percent": [-1.5, -1.5], "wire_thickness_A": 14.8, "partner_thickness_A": 11.1, "wire_atoms_in_a_full_layer": 13, "wire_atoms_added_at_the_interface": 1, "wires_outer_layers": [{"atoms": 1, "spacing_from_the_partners_first_layer_A": -0.61}, {"atoms": 13, "spacing_from_the_partners_first_layer_A": 1.71}], "pairs_across_the_interface": {"Rh-O": {"shortest_A": 1.97, "within_2.5_A": {"pairs_per_nm2": 20.9, "mean_A": 2.13}}, "Rh-Si": {"shortest_A": 2.73, "within_3.04_A": {"pairs_per_nm2": 3.7, "mean_A": 2.9}}}, "work_of_parting_one_layer_within_the_wire_J_m2": 4.72, "found_by": "learned potentials' searches over translations and the number of the wire's atoms, with the lowest forms relaxed in r²SCAN. The orientation and termination were chosen, and the interface was kept sharp."}, "doubts": ["Some of these results are doubtful; see the notes after them."], "in_the_perfect_crystal": [{"defect": "W on a site", "searched": {"PET-MAD": {"starts": 5, "forms": 1}, "r²SCAN": {"forms": 1}}, "forms": [{"form": "A", "W": {"neighbours_A": {"Rh": [2.67, 2.67, 2.67, 2.67, 2.67, 2.67, 2.67, 2.67, 2.67, 2.67, 2.67, 2.67]}, "next_atom_beyond_those_A": 3.8, "Voronoi_volume_A3": 13.5, "from_the_nearest_Rh_site_A": 0.0, "Bader_charge_e": 1.19}, "over_the_lowest_form_eV": {"r²SCAN": 0.0}}], "lowest_form_over_the_lowest_state_of_W_here_eV": {"r²SCAN": 0.0, "PBEsol": 0.0, "RPBE": 0.0}}, {"defect": "W in place of Rh, with one Rh vacancy", "searched": {"PET-MAD": {"starts": 20, "forms": 6, "paths": 12}, "r²SCAN": {"forms": 3, "paths": 1}}, "forms": [{"form": "A", "W": {"neighbours_A": {"Rh": [2.65, 2.65, 2.65, 2.65, 2.67, 2.67, 2.68, 2.69, 2.69, 2.69, 2.69, 2.72]}, "next_atom_beyond_those_A": 3.78, "Voronoi_volume_A3": 13.5, "from_the_nearest_Rh_site_A": 0.04, "Bader_charge_e": 1.2}, "emptiest_Rh_site_before_it_was_emptied": {"neighbours_A": {"Rh": [2.69, 2.69, 2.69, 2.69, 2.69, 2.69, 2.69, 2.69, 2.69, 2.69, 2.69, 2.69]}, "next_atom_beyond_those_A": 3.8, "Voronoi_volume_A3": 13.7}, "nearest_atom_to_that_site_now_A": 2.64, "W_to_that_A": 5.33, "over_the_lowest_form_eV": {"r²SCAN": 0.0}}, {"form": "B", "W": {"neighbours_A": {"Rh": [2.67, 2.67, 2.67, 2.67, 2.67, 2.67, 2.67, 2.67, 2.67, 2.67, 2.67, 2.67]}, "next_atom_beyond_those_A": 3.8, "Voronoi_volume_A3": 13.5, "from_the_nearest_Rh_site_A": 0.0, "Bader_charge_e": 1.19}, "emptiest_Rh_site_before_it_was_emptied": {"neighbours_A": {"Rh": [2.69, 2.69, 2.69, 2.69, 2.69, 2.69, 2.69, 2.69, 2.69, 2.69, 2.69, 2.69]}, "next_atom_beyond_those_A": 3.8, "Voronoi_volume_A3": 13.7}, "nearest_atom_to_that_site_now_A": 2.63, "W_to_that_A": 7.11, "over_the_lowest_form_eV": {"r²SCAN": 0.05}}, {"form": "C", "W": {"neighbours_A": {"Rh": [2.62, 2.62, 2.62, 2.62, 2.67, 2.67, 2.67, 2.69, 2.69, 2.69, 2.69]}, "next_atom_beyond_those_A": 3.75, "Voronoi_volume_A3": 14.3, "from_the_nearest_Rh_site_A": 0.04, "Bader_charge_e": 1.18}, "emptiest_Rh_site_before_it_was_emptied": {"neighbours_A": {"Rh": [2.69, 2.69, 2.69, 2.69, 2.69, 2.69, 2.69, 2.69, 2.69, 2.69, 2.69, 2.69]}, "next_atom_beyond_those_A": 3.8, "Voronoi_volume_A3": 13.7}, "nearest_atom_to_that_site_now_A": 2.62, "W_to_that_A": 2.65, "over_the_lowest_form_eV": {"r²SCAN": 0.16}}], "lowest_form_over_the_lowest_state_of_W_here_eV": {"r²SCAN": 1.73, "PBEsol": 1.96, "RPBE": 1.62}, "main_hops": [{"hop": 1, "between_forms": ["C", "C"], "atoms_that_move_A": [["W", 2.61]], "W_at_the_top": {"neighbours_A": {"Rh": [2.43, 2.43, 2.43, 2.43, 2.89, 2.89, 2.91, 2.91]}, "next_atom_beyond_those_A": 3.53, "Voronoi_volume_A3": 16.9, "Bader_charge_e": 1.17}, "top_over_its_two_ends_eV": {"r²SCAN": [2.28, 2.28]}, "top_over_the_lowest_form_eV": {"r²SCAN": 2.44}}], "lowest_route_in_any_direction": {"hops_in_a_repeat": 4, "repeat_A": 2.69, "highest_hop": 1, "migration_barrier_eV": {"r²SCAN": 2.44, "PBEsol": 2.48, "RPBE": 2.28}}}, {"defect": "W as an interstitial, or on a site beside an interstitial Rh atom", "not_calculated": "The learned potential put this defect's forms, and any routes that it found, over 1 eV above another's."}], "at_the_interface": [{"defect": "W on a site", "searched": {"PET-MAD": {"starts": 42, "forms": 26}, "r²SCAN": {"forms": 3}}, "forms": [{"form": "A", "W": {"height_A": -0.67, "neighbours_A": {"O": [1.99, 2.02]}, "next_atom_beyond_those_A": 2.65, "Voronoi_volume_A3": 12.4, "from_the_nearest_Rh_site_A": 0.15, "Bader_charge_e": 1.63}, "over_the_lowest_form_eV": {"r²SCAN": 0.0}}, {"form": "B", "W": {"height_A": -0.84, "neighbours_A": {"O": [1.87]}, "next_atom_beyond_those_A": 2.59, "Voronoi_volume_A3": 12.5, "from_the_nearest_Rh_site_A": 0.1, "Bader_charge_e": 1.54}, "host_atoms_well_off_their_sites": 1, "over_the_lowest_form_eV": {"r²SCAN": 0.04}}], "lowest_form_over_the_lowest_state_of_W_here_eV": {"r²SCAN": 0.0, "PBEsol": 0.0, "RPBE": 0.28}}, {"defect": "W in place of Rh, with one Rh vacancy", "searched": {"PET-MAD": {"starts": 292, "forms": 314, "paths": 296}, "r²SCAN": {"forms": 30, "paths": 13, "further_tops_looked_at": 6}}, "forms": [{"form": "A", "W": {"height_A": -0.81, "neighbours_A": {"O": [2.01, 2.03]}, "next_atom_beyond_those_A": 2.64, "Voronoi_volume_A3": 12.1, "from_the_nearest_Rh_site_A": 0.28, "Bader_charge_e": 1.6}, "emptiest_Rh_site_before_it_was_emptied": {"height_A": 1.38, "neighbours_A": {"O": [1.97, 2.06, 2.07, 2.1]}, "next_atom_beyond_those_A": 2.46, "Voronoi_volume_A3": 12.4}, "nearest_atom_to_that_site_now_A": 1.55, "W_to_that_A": 3.29, "host_atoms_well_off_their_sites": 1, "over_the_lowest_form_eV": {"r²SCAN": 0.0}}, {"form": "B", "W": {"height_A": -0.83, "neighbours_A": {"O": [2.01, 2.05]}, "next_atom_beyond_those_A": 2.63, "Voronoi_volume_A3": 12.1, "from_the_nearest_Rh_site_A": 0.24, "Bader_charge_e": 1.6}, "emptiest_Rh_site_before_it_was_emptied": {"height_A": 1.38, "neighbours_A": {"O": [1.97, 2.06, 2.07, 2.1]}, "next_atom_beyond_those_A": 2.46, "Voronoi_volume_A3": 12.4}, "nearest_atom_to_that_site_now_A": 1.51, "W_to_that_A": 3.29, "over_the_lowest_form_eV": {"r²SCAN": 0.04}}, {"form": "C", "W": {"height_A": -0.75, "neighbours_A": {"O": [1.98, 2.0]}, "next_atom_beyond_those_A": 2.6, "Voronoi_volume_A3": 12.5, "from_the_nearest_Rh_site_A": 0.03, "Bader_charge_e": 1.65}, "emptiest_Rh_site_before_it_was_emptied": {"height_A": -1.03, "neighbours_A": {"O": [2.17, 2.79], "Rh": [2.56, 2.61, 2.63, 2.64, 2.65, 2.68, 2.69, 2.71, 2.79], "Si": [3.04]}, "next_atom_beyond_those_A": 3.39, "Voronoi_volume_A3": 13.6}, "nearest_atom_to_that_site_now_A": 2.34, "W_to_that_A": 2.78, "over_the_lowest_form_eV": {"r²SCAN": 0.06}}, {"form": "D", "W": {"height_A": -0.7, "neighbours_A": {"O": [1.93, 2.1]}, "next_atom_beyond_those_A": 2.61, "Voronoi_volume_A3": 13.0, "from_the_nearest_Rh_site_A": 0.19, "Bader_charge_e": 1.64}, "emptiest_Rh_site_before_it_was_emptied": {"height_A": -1.0, "neighbours_A": {"O": [2.17]}, "next_atom_beyond_those_A": 2.61, "Voronoi_volume_A3": 13.4}, "nearest_atom_to_that_site_now_A": 2.42, "W_to_that_A": 2.61, "over_the_lowest_form_eV": {"r²SCAN": 0.24}}, {"form": "E", "W": {"height_A": -0.83, "neighbours_A": {"O": [1.96, 2.17]}, "next_atom_beyond_those_A": 2.55, "Voronoi_volume_A3": 12.7, "from_the_nearest_Rh_site_A": 0.27, "Bader_charge_e": 1.6}, "emptiest_Rh_site_before_it_was_emptied": {"height_A": -0.73, "neighbours_A": {"O": [2.08, 2.11]}, "next_atom_beyond_those_A": 2.65, "Voronoi_volume_A3": 13.0}, "nearest_atom_to_that_site_now_A": 2.01, "W_to_that_A": 2.67, "over_the_lowest_form_eV": {"r²SCAN": 1.22}}], "lowest_form_over_the_lowest_state_of_W_here_eV": {"r²SCAN": 0.49, "PBEsol": 0.05, "RPBE": 0.0}, "main_hops": [{"hop": 1, "between_forms": ["D", "E"], "atoms_that_move_A": [["W", 2.59]], "W_at_the_top": {"height_A": -1.05, "neighbours_A": {"O": [1.92]}, "next_atom_beyond_those_A": 2.34, "Voronoi_volume_A3": 15.2, "Bader_charge_e": 1.47}, "top_over_its_two_ends_eV": {"r²SCAN": [2.5, 1.52]}, "top_over_the_lowest_form_eV": {"r²SCAN": 2.74}}], "lowest_route_along_[-101]": {"hops_in_a_repeat": 22, "repeat_A": {"[-101]": 9.41, "[1-21]": 2.33}, "highest_hop": 1, "migration_barrier_eV": {"r²SCAN": 2.74, "PBEsol": 3.25, "RPBE": 2.97}}, "lowest_route_along_[1-21]": {"hops_in_a_repeat": 22, "repeat_A": {"[-101]": 9.41, "[1-21]": 2.33}, "highest_hop": 1, "migration_barrier_eV": {"r²SCAN": 2.74, "PBEsol": 3.25, "RPBE": 2.97}}}, {"defect": "W as an interstitial, or on a site beside an interstitial Rh atom", "searched": {"PET-MAD": {"starts": 321, "forms": 144, "paths": 692}, "r²SCAN": {"forms": 19, "paths": 7, "further_tops_looked_at": 17}}, "forms": [{"form": "A", "W": {"height_A": -0.55, "neighbours_A": {"O": [1.95, 2.06]}, "next_atom_beyond_those_A": 2.61, "Voronoi_volume_A3": 12.8, "from_the_nearest_Rh_site_A": 0.23, "Bader_charge_e": 1.63}, "Rh_atom_farthest_off_a_site": {"height_A": 1.02, "neighbours_A": {"O": [1.95, 1.98]}, "next_atom_beyond_those_A": 2.56, "Voronoi_volume_A3": 13.3, "from_the_nearest_Rh_site_A": 2.4}, "W_to_that_A": 4.4, "host_atoms_well_off_their_sites": 1, "over_the_lowest_form_eV": {"r²SCAN": 0.0}}, {"form": "B", "W": {"height_A": -0.61, "neighbours_A": {"O": [2.02, 2.03]}, "next_atom_beyond_those_A": 2.64, "Voronoi_volume_A3": 12.8, "from_the_nearest_Rh_site_A": 0.15, "Bader_charge_e": 1.58}, "Rh_atom_farthest_off_a_site": {"height_A": 1.05, "neighbours_A": {"O": [2.01, 2.01]}, "next_atom_beyond_those_A": 2.24, "Voronoi_volume_A3": 13.2, "from_the_nearest_Rh_site_A": 2.25}, "W_to_that_A": 3.09, "host_atoms_well_off_their_sites": 2, "over_the_lowest_form_eV": {"r²SCAN": 0.03}}, {"form": "C", "W": {"height_A": 0.77, "neighbours_A": {"O": [1.86, 1.94, 2.33], "Rh": [2.27, 2.31]}, "next_atom_beyond_those_A": 2.8, "Voronoi_volume_A3": 11.9, "from_the_nearest_Rh_site_A": 2.13, "Bader_charge_e": 1.87}, "host_atoms_well_off_their_sites": 2, "over_the_lowest_form_eV": {"r²SCAN": 0.1}}, {"form": "D", "W": {"height_A": 0.78, "neighbours_A": {"O": [1.84, 1.88]}, "next_atom_beyond_those_A": 2.27, "Voronoi_volume_A3": 11.1, "from_the_nearest_Rh_site_A": 1.92, "Bader_charge_e": 2.05}, "host_atoms_well_off_their_sites": 4, "over_the_lowest_form_eV": {"r²SCAN": 0.56}}, {"form": "E", "W": {"height_A": 0.69, "neighbours_A": {"O": [1.89, 1.89]}, "next_atom_beyond_those_A": 2.25, "Voronoi_volume_A3": 11.8, "from_the_nearest_Rh_site_A": 2.11, "Bader_charge_e": 1.84}, "host_atoms_well_off_their_sites": 2, "over_the_lowest_form_eV": {"r²SCAN": 0.99}}], "main_hops": [{"hop": 1, "between_forms": ["E", "D"], "atoms_that_move_A": [["W", 3.23], ["O", 1.21]], "W_at_the_top": {"height_A": 0.75, "neighbours_A": {"O": [1.85, 1.86]}, "next_atom_beyond_those_A": 2.22, "Voronoi_volume_A3": 12.7, "Bader_charge_e": 1.82}, "top_over_its_two_ends_eV": {"r²SCAN": [1.12, 1.55]}, "top_over_the_lowest_form_eV": {"r²SCAN": 2.1}}], "lowest_route_along_[-101]": {"hops_in_a_repeat": 7, "repeat_A": {"[-101]": 9.41, "[1-21]": 2.33}, "highest_hop": 1, "migration_barrier_eV": {"r²SCAN": 2.1, "PBEsol": 2.11, "RPBE": 1.7}}, "lowest_route_along_[1-21]": {"hops_in_a_repeat": 7, "repeat_A": {"[-101]": 9.41, "[1-21]": 2.33}, "highest_hop": 1, "migration_barrier_eV": {"r²SCAN": 2.1, "PBEsol": 2.11, "RPBE": 1.7}}}], "result": {"in the perfect crystal": {"carried_in_r²SCAN_by": "W in place of Rh, with one Rh vacancy", "activation_energy_eV": {"r²SCAN": 4.17, "PBEsol": 4.44, "RPBE": 3.9}}, "along [-101]": {"carried_in_r²SCAN_by": "W as an interstitial, or on a site beside an interstitial Rh atom", "activation_energy_eV": {"r²SCAN": 3.08, "PBEsol": 3.3, "RPBE": 2.97}}, "along [1-21]": {"carried_in_r²SCAN_by": "W as an interstitial, or on a site beside an interstitial Rh atom", "activation_energy_eV": {"r²SCAN": 3.08, "PBEsol": 3.3, "RPBE": 2.97}}, "segregation_energy_eV_negative_if_bound": {"r²SCAN": -1.13, "PBEsol": -1.1, "RPBE": -1.32}, "easiest_top_over_the_lowest_state_in_the_perfect_crystal_eV": {"r²SCAN": 1.95, "PBEsol": 2.2, "RPBE": 1.65}, "easiest_direction_less_the_perfect_crystal_eV": {"r²SCAN": -1.1, "PBEsol": -1.14, "RPBE": -0.93}, "agreement": "The methods agree on the sign. In r²SCAN, PBEsol and RPBE the activation energy is lower along the interface. They span 0.21 eV, or 18% of the largest.", "with_the_segregation_energy_counted": {"about": "That difference plus the segregation energy is the change in the activation energy of the flux of W, while it's dilute and in equilibrium with the perfect crystal. A strongly bound one soon fills its sites, and then gains less.", "easiest_direction_less_the_perfect_crystal_eV": {"r²SCAN": -2.22, "PBEsol": -2.24, "RPBE": -2.25}, "agreement": "The methods agree on the sign. In r²SCAN, PBEsol and RPBE that flux has a lower activation energy along the interface. They span 0.03 eV, or 1% of the largest."}, "log10_rates": {"about": "The common logarithm of (kT/h) exp(−E/kT), per second, with that activation energy as E. The prefactor is assumed, and entropies and correlation are left out, so it may be off by a few powers of ten.", "at_100_C": {"easiest direction": {"r²SCAN": -28.7, "PBEsol": -31.7, "RPBE": -27.2, "spread": 4.5}, "perfect crystal": {"r²SCAN": -43.4, "PBEsol": -47.1, "RPBE": -39.8, "spread": 7.3}}, "at_400_C": {"easiest direction": {"r²SCAN": -9.9, "PBEsol": -11.6, "RPBE": -9.1, "spread": 2.5}, "perfect crystal": {"r²SCAN": -18.1, "PBEsol": -20.1, "RPBE": -16.1, "spread": 4.0}}}}, "structures": {"of": "W as an interstitial, or on a site beside an interstitial Rh atom, at the interface, relaxed in r²SCAN", "cell_A": [[9.4058, 2.3273, 0.0], [-6.7184, 6.982, 0.0], [1.2485, 0.1723, 25.9086]], "interface_at_z_A": 12.95, "symbols": "Si Si Si Si O O O O O O O O Rh Rh Rh Rh Rh Rh Rh Rh Rh Rh Rh Rh Rh O O O O O O O O Si Si Si Si O O O O O O O O Si Si Si Si O O O O O O O O Si Si Si Si O O O O O O O O Si Si Si Si O O O O O O O O Rh Rh Rh Rh Rh Rh Rh Rh Rh Rh Rh Rh Rh Rh Rh Rh Rh Rh Rh Rh Rh Rh Rh Rh Rh Rh Rh Rh Rh Rh Rh Rh Rh Rh Rh Rh Rh Rh Rh Rh Rh Rh Rh Rh Rh Rh Rh Rh Rh Rh Rh Rh Rh Rh Rh Rh Rh Rh Rh Rh Rh Rh Rh Rh Rh Rh Rh Rh Rh Rh Rh Rh Rh Rh Rh Rh Rh Rh Rh W", "lowest_form_A": [[6.76, 2.8, 22.11], [3.54, 5.82, 22.06], [2.09, 1.31, 22.21], [-1.37, 5.14, 22.06], [6.55, 1.61, 23.21], [3.37, 4.38, 22.75], [-4.51, 6.91, 23.08], [-1.42, 3.8, 22.94], [-1.53, 6.42, 23.09], [1.36, 2.38, 23.24], [3.61, 6.9, 23.31], [6.4, 4.16, 22.87], [-2.98, 6.44, 24.56], [2.43, 1.87, 24.94], [1.06, 4.14, 24.84], [-0.33, 6.39, 24.82], [5.12, 1.81, 24.82], [3.71, 4.15, 24.73], [2.33, 6.46, 24.86], [1.05, 8.77, 24.84], [6.4, 4.16, 24.82], [5.03, 6.44, 24.83], [3.72, 8.83, 24.82], [-0.25, 1.8, 24.83], [-1.66, 4.07, 24.86], [4.65, 1.41, 13.84], [1.1, 4.28, 13.79], [9.51, 2.12, 14.0], [5.42, 5.8, 13.58], [-0.04, 6.59, 14.68], [3.46, 3.7, 14.14], [-3.98, 6.04, 14.22], [8.03, 4.38, 14.0], [0.93, 5.32, 15.01], [4.19, 2.51, 14.95], [-3.78, 4.51, 14.79], [8.89, 3.38, 14.88], [5.48, 3.1, 15.73], [2.31, 6.04, 15.47], [0.72, 1.75, 15.63], [-2.2, 4.65, 15.39], [0.28, 4.6, 16.28], [3.3, 1.69, 16.02], [4.81, 6.35, 16.09], [8.01, 2.56, 16.02], [6.58, 2.53, 16.76], [3.37, 5.98, 16.7], [1.87, 1.43, 16.7], [-1.26, 4.54, 16.76], [-0.49, 7.99, 17.18], [3.29, 4.51, 17.34], [-4.97, 6.89, 17.24], [-1.47, 3.08, 17.34], [-1.57, 5.73, 17.81], [1.76, 2.42, 17.96], [3.0, 7.08, 17.81], [6.55, 3.4, 18.11], [-1.0, 7.13, 18.45], [2.51, 3.72, 18.54], [3.7, 8.41, 18.43], [7.19, 4.78, 18.62], [-2.18, 7.89, 19.24], [1.38, 4.64, 19.2], [9.23, 2.3, 19.09], [6.05, 5.84, 19.02], [0.25, 6.92, 19.45], [3.61, 3.33, 19.64], [4.77, 8.03, 19.56], [-1.16, 2.25, 19.83], [1.05, 5.78, 20.28], [4.38, 2.1, 20.35], [5.69, 6.88, 20.2], [9.09, 3.3, 20.36], [5.83, 2.59, 20.81], [2.4, 6.3, 20.99], [1.16, 1.32, 20.88], [-2.42, 5.24, 20.83], [0.11, 5.2, 21.43], [3.57, 1.61, 21.65], [4.94, 6.01, 21.3], [8.29, 2.64, 21.59], [-2.9, 5.53, 1.05], [2.52, 0.88, 1.03], [1.18, 3.21, 1.1], [-0.2, 5.52, 1.02], [-1.53, 7.84, 1.11], [3.84, 3.21, 1.03], [2.5, 5.53, 1.11], [1.17, 7.87, 1.04], [6.54, 3.22, 1.03], [5.16, 5.53, 1.04], [3.86, 7.86, 1.05], [-0.17, 0.86, 1.1], [-1.54, 3.21, 1.1], [-1.52, 4.74, 3.27], [-2.84, 7.07, 3.26], [2.53, 2.42, 3.24], [1.18, 4.75, 3.26], [-0.17, 7.06, 3.24], [5.22, 2.41, 3.26], [3.87, 4.74, 3.24], [2.52, 7.07, 3.27], [7.89, 2.41, 3.23], [6.56, 4.74, 3.25], [-4.2, 4.76, 3.23], [-5.54, 7.07, 3.25], [-0.16, 2.42, 3.26], [-0.16, 3.97, 5.44], [-1.49, 6.3, 5.45], [3.88, 1.65, 5.45], [2.54, 3.97, 5.44], [1.2, 6.31, 5.44], [6.57, 1.65, 5.44], [5.23, 3.98, 5.44], [3.88, 6.3, 5.44], [2.54, 8.63, 5.44], [7.92, 3.97, 5.44], [-2.84, 3.97, 5.44], [-4.18, 6.3, 5.44], [1.2, 1.64, 5.44], [1.21, 3.2, 7.6], [-0.13, 5.55, 7.61], [-1.47, 7.87, 7.65], [3.88, 3.22, 7.64], [2.56, 5.53, 7.65], [1.22, 7.86, 7.62], [6.59, 3.2, 7.64], [5.25, 5.54, 7.61], [3.9, 7.86, 7.66], [-0.13, 0.88, 7.64], [-1.47, 3.2, 7.65], [-2.81, 5.53, 7.63], [2.56, 0.88, 7.62], [2.58, 2.46, 9.86], [1.25, 4.76, 9.8], [-0.12, 7.08, 9.8], [5.27, 2.44, 9.81], [3.88, 4.74, 9.85], [2.62, 7.1, 9.85], [7.95, 2.44, 9.84], [6.61, 4.76, 9.79], [5.27, 7.09, 9.79], [-5.46, 7.09, 9.83], [-0.1, 2.44, 9.81], [-1.46, 4.74, 9.85], [-2.81, 7.08, 9.81], [3.95, 1.68, 11.93], [1.3, 6.33, 11.9], [1.28, 7.84, 13.97], [6.62, 1.69, 11.99], [5.27, 3.95, 11.93], [3.91, 6.27, 12.01], [2.66, 8.67, 11.99], [7.98, 4.05, 12.0], [-2.8, 3.99, 11.92], [-4.13, 6.33, 12.03], [1.27, 1.74, 11.94], [-0.04, 4.05, 11.95], [-1.45, 6.27, 11.95], [-2.0, 6.49, 14.43], [2.59, 3.95, 12.4]], "top_of_the_easiest_route_A": [[6.76, 2.8, 22.11], [3.54, 5.82, 22.06], [2.09, 1.31, 22.21], [-1.37, 5.14, 22.06], [6.55, 1.61, 23.21], [3.37, 4.38, 22.75], [-4.51, 6.91, 23.08], [-1.42, 3.8, 22.94], [-1.53, 6.42, 23.09], [1.36, 2.38, 23.24], [3.61, 6.9, 23.31], [6.4, 4.16, 22.87], [-2.98, 6.44, 24.56], [2.43, 1.87, 24.94], [1.06, 4.14, 24.84], [-0.33, 6.39, 24.82], [5.12, 1.81, 24.82], [3.71, 4.15, 24.73], [2.33, 6.46, 24.86], [1.05, 8.77, 24.84], [6.4, 4.16, 24.82], [5.03, 6.44, 24.83], [3.72, 8.83, 24.82], [-0.25, 1.8, 24.83], [-1.66, 4.07, 24.86], [4.5, 1.56, 13.84], [0.26, 4.74, 14.26], [9.46, 1.76, 14.02], [5.56, 5.81, 13.61], [-0.07, 7.36, 14.68], [3.34, 3.67, 14.81], [-3.91, 6.08, 14.16], [8.12, 4.08, 14.01], [0.59, 6.06, 15.27], [4.3, 2.43, 15.19], [-3.75, 4.58, 14.8], [9.03, 3.06, 14.86], [5.66, 3.02, 15.76], [2.22, 6.05, 15.4], [0.94, 1.56, 15.48], [-2.24, 4.82, 15.51], [0.11, 5.37, 16.64], [3.51, 1.48, 16.24], [4.72, 6.41, 16.01], [8.23, 2.54, 16.2], [6.76, 2.5, 16.84], [3.29, 6.04, 16.64], [1.96, 1.37, 16.72], [-1.37, 4.82, 16.93], [-0.41, 8.04, 17.38], [3.28, 4.61, 17.37], [-4.95, 6.89, 17.34], [-1.32, 3.3, 17.43], [-1.89, 5.9, 18.01], [1.76, 2.51, 17.85], [2.91, 7.14, 17.75], [6.68, 3.51, 18.1], [-1.1, 7.22, 18.59], [2.47, 3.79, 18.52], [3.63, 8.4, 18.46], [7.3, 4.88, 18.63], [-2.28, 8.05, 19.29], [1.31, 4.69, 19.16], [9.18, 2.31, 19.12], [6.1, 5.87, 19.03], [0.11, 6.93, 19.63], [3.51, 3.44, 19.7], [4.67, 7.96, 19.61], [-1.1, 2.31, 19.86], [1.01, 5.78, 20.31], [4.32, 2.24, 20.4], [5.68, 6.87, 20.22], [9.09, 3.31, 20.37], [5.81, 2.67, 20.81], [2.38, 6.29, 21.0], [1.18, 1.29, 20.87], [-2.45, 5.27, 20.86], [0.12, 5.13, 21.47], [3.57, 1.69, 21.72], [4.94, 5.98, 21.31], [8.29, 2.66, 21.6], [-2.89, 5.52, 1.04], [2.54, 0.87, 1.03], [1.19, 3.21, 1.1], [-0.19, 5.52, 1.02], [-1.51, 7.84, 1.1], [3.85, 3.2, 1.03], [2.51, 5.52, 1.1], [1.18, 7.87, 1.03], [6.55, 3.21, 1.03], [5.17, 5.52, 1.03], [3.88, 7.86, 1.04], [-0.16, 0.85, 1.09], [-1.53, 3.2, 1.09], [-1.49, 4.73, 3.25], [-2.82, 7.06, 3.25], [2.55, 2.4, 3.23], [1.21, 4.74, 3.24], [-0.14, 7.05, 3.23], [5.24, 2.4, 3.25], [3.9, 4.73, 3.24], [2.55, 7.06, 3.26], [7.92, 2.4, 3.22], [6.59, 4.73, 3.24], [-4.17, 4.74, 3.21], [-5.51, 7.05, 3.23], [-0.14, 2.4, 3.25], [-0.11, 3.96, 5.42], [-1.45, 6.28, 5.42], [3.92, 1.62, 5.44], [2.58, 3.95, 5.42], [1.24, 6.29, 5.42], [6.61, 1.63, 5.43], [5.27, 3.95, 5.42], [3.92, 6.29, 5.43], [2.58, 8.61, 5.44], [7.96, 3.95, 5.43], [-2.79, 3.95, 5.41], [-4.14, 6.28, 5.42], [1.24, 1.62, 5.43], [1.25, 3.18, 7.6], [-0.08, 5.53, 7.59], [-1.42, 7.84, 7.63], [3.96, 3.18, 7.61], [2.61, 5.52, 7.61], [1.27, 7.84, 7.62], [6.65, 3.18, 7.62], [5.33, 5.53, 7.55], [3.94, 7.83, 7.64], [-0.08, 0.86, 7.64], [-1.4, 3.18, 7.63], [-2.76, 5.51, 7.61], [2.6, 0.83, 7.6], [2.64, 2.34, 9.71], [1.27, 4.75, 9.72], [-0.04, 7.04, 9.82], [5.35, 2.42, 9.79], [4.04, 4.79, 9.67], [2.66, 7.06, 9.88], [8.03, 2.39, 9.85], [6.71, 4.73, 9.78], [5.33, 7.08, 9.78], [-5.42, 7.06, 9.87], [-0.04, 2.41, 9.84], [-1.41, 4.74, 9.8], [-2.74, 7.04, 9.79], [4.03, 1.64, 11.88], [2.79, 3.93, 11.67], [1.36, 6.26, 12.0], [6.71, 1.59, 11.96], [5.4, 3.94, 11.89], [4.04, 6.29, 11.99], [2.68, 8.64, 12.05], [8.05, 3.96, 12.03], [-2.7, 3.96, 11.92], [-4.08, 6.3, 12.03], [1.37, 1.73, 12.04], [-0.07, 3.94, 11.97], [-1.39, 6.28, 11.97], [-2.0, 6.68, 14.44], [1.93, 4.13, 13.71]]}, "notes_on_the_results": {"doubts": ["For W as an interstitial, or on a site beside an interstitial Rh atom, at the interface: the host can rebuild around it into a structure that is 0.12 eV lower in r²SCAN, at the relaxations' settings. That was set aside, so its forms here are only metastable, and a route through rebuilt ones might have a lower top."]}, "run_times": ["search for forms and paths on the learned potential PET-MAD, 26 runs (107 to 161 atoms): 2 to 3,255 s each on 8 vCPUs (AMD EPYC, Intel Xeon).", "search for forms and paths on the learned potential PET-MAD, 2 runs (159 to 161 atoms): 5,085 to 7,587 s each on 16 vCPUs (AMD EPYC, Intel Xeon).", "r²SCAN relaxations of forms, paths and saddles in the DFT code, 81 runs (159 to 161 atoms): 243 to 8,090 s each on 16 vCPUs (AMD EPYC, AMD EPYC 9755, Intel Xeon, Intel Xeon 6975P-C, Intel Xeon Platinum 8124M, Intel Xeon Platinum 8259CL, Intel Xeon Platinum 8488C).", "r²SCAN single point, with a search for lower electronic states, in the DFT code, 16 runs (108 to 161 atoms): 43 to 70 s each on one H100.", "PBEsol stresses of the perfect crystal, for its lattice, in the DFT code (1 atoms): 6 s on 16 vCPUs (AMD EPYC).", "PBEsol single point, with a search for lower electronic states, in the DFT code, 13 runs (107 to 161 atoms): 22 to 31 s each on one H100.", "RPBE stresses of the perfect crystal, for its lattice, in the DFT code (1 atoms): 5 s on 16 vCPUs (AMD EPYC).", "RPBE single point, with a search for lower electronic states, in the DFT code, 13 runs (107 to 161 atoms): 24 to 39 s each on one H100.", "PBEsol single point, with a search for lower electronic states, in the DFT code (159 atoms): 807 s on 16 vCPUs (AMD EPYC 9755).", "RPBE single point, with a search for lower electronic states, in the DFT code (160 atoms): 27 s on one H200.", "r²SCAN relaxations of forms, paths and saddles in the DFT code, 5 runs (107 to 108 atoms): 336 to 1,965 s each on 8 vCPUs (AMD EPYC, Intel Xeon).", "r²SCAN single point, with a search for lower electronic states, in the DFT code, 4 runs (107 atoms): 432 to 608 s each on 16 vCPUs (AMD EPYC, Intel Xeon 6975P-C).", "r²SCAN single point, with a search for lower electronic states, in the DFT code (108 atoms): 37 s on one H200."]}